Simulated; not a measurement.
{"material": "amorphous SiO₂/largely crystalline HfO₂ with an oxide layer of 75% Ba and 25% Ag", "family": "dipole layers between amorphous silica and largely crystalline hafnia", "design": {"dopant": "Ba", "codopant": "Ag", "share": 25}, "added_cations_1e14_per_cm2": {"Ag": 1.81, "Ba": 5.44}, "method": "Learned potentials made this structure. NEP89 quenched the two films, and PET-MAD relaxed them, and then, with every mass set to 25 u, melted the middle of the stack at 5000 K, held it at 3200 K for 4.5 ps, cooled it to 1400 K in 9 ps and then to 100 K, and relaxed it. r²SCAN at 500 eV (PAW, Γ point, dipole correction) then relaxed it for up to 12 steps, towards 0.12 eV/Å. Atoms tagged 0 stayed where the potentials put them, and those tagged 2 moved as one body. The undoped stacks' and crystalline oxides' values were calculated beforehand in the DFT code, with the same PAW files. A threshold shift is the vacuum step of a blank, which is the same stack with a layer of HfO₂, less this stack's.", "check_against_measurements": "This method missed its check: for six elements, differences between mean shifts were 0.32 V off, where 0.25 was allowed and predicting no change gives 0.44. That supports a large change's direction, and not its size. The other quantities are unchecked. No measured shift was compared for Ag. No measured shift was compared for Ba.", "limits": "There is no silicon channel, gate metal or fixed charge, and the layer was put at the interface by hand. The potentials have no explicit long-range electrostatics. PET-MAD's energies favour large dipoles more than r²SCAN's do, so it probably exaggerates differences between layers. The slab's free faces can set its gap. The melt's height is fixed by an assumed volume for each oxide, which the added thickness mostly repeats.", "note": "This is one small glass. Its step scatters from glass to glass by 0.6 to 1.2 V, depending on the layer, so only the mean of many is a prediction. A state's shares are as the DFT code divides it among the atoms, and another division would give other shares.", "zero_of_the_shifts": "The blank only adds HfO₂ to HfO₂, which should shift nothing, yet its vacuum step lies 0.26 ± 0.05 V from that of the stack with no layer, for an unknown cause. So the zero of these shifts is unsure by about that much, and those from the blank were mostly more negative than the measured ones.", "threshold_shift_of_all_cells_V": {"mean": -1.365, "standard_error": 0.095, "cells": 126, "mean_from_the_stack_with_no_layer": -1.102}, "r2SCAN": {"vacuum_step_hafnia_less_silica_eV": 0.134, "slab_gap_eV": 3.21, "highest_filled_state_shares": {"O": 0.44, "Si": 0.01, "Hf": 0.02, "Ba": 0.02, "Ag": 0.52}, "lowest_empty_state_shares": {"O": 0.53, "Si": 0.13, "Hf": 0.01, "Ba": 0.08, "Ag": 0.25}, "threshold_shift_V": -0.908, "largest_force_left_eV_per_angstrom": 0.048, "dopants": {"Ag": {"effective_coordination_number": 2.4, "oxygen_bond_angstrom": 2.166, "share_of_its_oxygens_on_Si": 0.8, "share_of_its_oxygens_on_Hf": 0.2}, "Ba": {"effective_coordination_number": 5.49, "oxygen_bond_angstrom": 2.685, "share_of_its_oxygens_on_Si": 0.46, "share_of_its_oxygens_on_Hf": 0.58}}, "Si_O_Si_bridges": 44, "oxygens_on_one_Si": 8, "O_O_bonds": 0}, "structure_from_the_learned_potentials": {"cell_angstrom": [10.5, 10.5, 29.0], "elements": "O O O O O O Si O O O O Si O Si O O O O O O Si Si O O O Si O O Si Si O O Si O O O Si Si O O O Si O Si O Si O O O O O Si Si Si O O Si Si O Si O Si O Si O O O Si O O O Si O O O Hf O O O Hf Hf Hf O O O Hf Hf O O O O O O O O O O O Hf O O Hf O Hf O Hf O O Hf Hf O O Hf O O Hf Hf Hf O O O O O Hf Hf Hf O O O O O O Hf O O O Hf Hf O O Hf Hf O O Ba Ba O O O Ba Ba O Ba Ag Ba Ag O O O", "tags": "100011010110110101000100011010111101001101001011100110001101101100100010121122221211212212122221111112212112212121122112222121111212211211122212111111111111111", "positions_angstrom": [[9.413, 4.741, 12.417], [0.661, 9.747, 8.062], [6.392, 0.08, 5.798], [7.056, 6.276, 7.687], [9.76, 2.205, 11.52], [6.605, 4.378, 9.637], [3.548, 4.322, 8.309], [0.95, 2.031, 15.028], [1.014, 5.761, 5.44], [1.888, 9.003, 10.42], [3.124, 3.4, 14.355], [2.032, 4.522, 5.738], [6.9, 0.874, 12.746], [7.29, 9.894, 9.645], [0.21, 8.219, 5.944], [8.764, 2.125, 9.322], [8.786, 9.761, 6.787], [3.482, 5.538, 9.358], [6.623, 9.384, 8.212], [3.448, 2.837, 8.957], [7.683, 5.137, 8.618], [5.937, 0.99, 11.506], [4.848, 4.446, 7.34], [6.923, 8.059, 5.862], [3.56, 4.6, 5.087], [10.299, 5.912, 9.42], [4.789, 5.112, 11.478], [0.083, 6.417, 7.851], [1.601, 10.142, 9.326], [8.781, 2.547, 7.812], [6.924, 8.749, 10.732], [2.526, 6.631, 11.594], [1.353, 7.778, 11.374], [0.816, 4.724, 14.997], [0.452, 0.403, 5.684], [1.158, 3.45, 12.65], [10.4, 6.648, 6.241], [6.131, 1.59, 6.365], [0.291, 4.466, 10.162], [5.814, 8.101, 12.973], [1.228, 3.154, 5.29], [10.428, 3.755, 11.633], [7.602, 1.926, 6.924], [0.953, 1.858, 6.251], [0.236, 7.087, 10.406], [5.069, 4.354, 5.733], [8.691, 5.882, 9.629], [6.542, 0.764, 10.002], [5.298, 2.521, 11.224], [2.431, 1.623, 6.86], [10.278, 2.245, 7.305], [1.524, 3.441, 14.364], [9.678, 1.173, 10.232], [3.51, 1.493, 8.052], [5.62, 2.829, 5.413], [5.017, 1.381, 7.518], [5.464, 8.664, 11.542], [5.97, 4.042, 11.116], [8.871, 6.285, 5.754], [3.864, 6.245, 10.762], [0.746, 0.872, 9.996], [7.275, 6.494, 6.096], [6.996, 4.108, 12.317], [8.136, 4.381, 13.446], [2.263, 4.556, 7.35], [8.531, 4.134, 7.68], [8.886, 10.227, 10.086], [10.399, 9.663, 6.617], [6.222, 5.468, 5.341], [3.064, 0.186, 8.862], [0.693, 8.183, 12.748], [7.186, 9.444, 6.677], [0.022, 9.318, 19.784], [4.059, 10.35, 23.901], [2.279, 7.655, 18.319], [9.332, 7.498, 19.397], [9.295, 2.704, 21.9], [7.555, 7.91, 23.856], [7.561, 10.353, 23.904], [5.806, 3.951, 23.484], [5.953, 2.378, 19.745], [7.558, 1.293, 22.378], [8.394, 9.257, 18.509], [7.601, 1.175, 20.264], [4.056, 2.657, 23.851], [9.387, 9.16, 16.658], [4.061, 6.537, 22.378], [9.308, 0.173, 22.09], [5.859, 6.159, 17.907], [4.055, 5.1, 23.909], [9.997, 0.513, 17.373], [2.301, 2.697, 21.898], [0.561, 5.097, 23.913], [9.303, 7.951, 21.898], [5.81, 0.174, 22.086], [4.165, 7.293, 15.68], [9.816, 7.361, 17.338], [5.643, 1.522, 17.987], [2.14, 2.186, 19.611], [7.298, 3.975, 19.954], [9.44, 5.453, 19.0], [5.81, 9.202, 23.476], [5.804, 2.701, 21.895], [4.315, 7.393, 17.64], [7.556, 5.102, 23.913], [9.302, 0.482, 19.279], [3.017, 5.469, 17.585], [0.551, 2.655, 23.854], [9.305, 3.952, 23.488], [4.26, 0.055, 18.243], [5.81, 5.422, 22.094], [2.132, 0.153, 18.69], [7.558, 6.54, 22.383], [4.015, 6.32, 20.199], [9.224, 2.568, 18.565], [2.312, 9.199, 23.476], [0.562, 6.534, 22.381], [5.961, 5.535, 19.745], [7.84, 5.747, 14.259], [2.317, 7.946, 21.891], [7.55, 2.659, 23.856], [4.065, 7.908, 23.849], [9.309, 5.425, 22.101], [2.011, 8.843, 19.878], [4.058, 1.288, 22.376], [2.262, 5.683, 19.343], [8.236, 9.257, 15.07], [7.571, 6.746, 20.273], [0.758, 6.869, 20.24], [0.566, 7.905, 23.848], [5.288, 9.113, 17.349], [2.31, 5.419, 22.091], [9.309, 9.204, 23.481], [4.751, 3.923, 19.326], [3.426, 0.325, 16.356], [0.559, 10.346, 23.907], [9.44, 3.794, 19.983], [1.498, 0.774, 16.603], [1.164, 4.021, 19.786], [2.306, 0.171, 22.087], [0.557, 1.287, 22.381], [2.307, 3.951, 23.484], [0.417, 1.435, 20.303], [5.811, 7.95, 21.891], [8.566, 7.698, 12.74], [5.537, 9.818, 14.916], [8.417, 3.184, 14.439], [2.168, 2.484, 17.675], [4.621, 7.657, 10.576], [4.345, 3.596, 16.6], [9.271, 0.915, 13.922], [4.044, 1.433, 20.172], [1.692, 7.16, 15.198], [3.299, 2.786, 12.154], [9.316, 4.554, 16.586], [5.891, 6.389, 14.876], [4.846, 10.214, 11.612], [3.99, 9.101, 19.603], [0.697, 9.555, 15.746]]}, "structure_after_r2SCAN": {"cell_angstrom": [10.5, 10.5, 29.0], "elements": "O O O O O O Si O O O O Si O Si O O O O O O Si Si O O O Si O O Si Si O O Si O O O Si Si O O O Si O Si O Si O O O O O Si Si Si O O Si Si O Si O Si O Si O O O Si O O O Si O O O Hf O O O Hf Hf Hf O O O Hf Hf O O O O O O O O O O O Hf O O Hf O Hf O Hf O O Hf Hf O O Hf O O Hf Hf Hf O O O O O Hf Hf Hf O O O O O O Hf O O O Hf Hf O O Hf Hf O O Ba Ba O O O Ba Ba O Ba Ag Ba Ag O O O", "tags": "100011010110110101000100011010111101001101001011100110001101101100100010121122221211212212122221111112212112212121122112222121111212211211122212111111111111111", "positions_angstrom": [[9.378, 4.784, 12.345], [0.661, 9.747, 8.062], [6.392, 0.08, 5.798], [7.056, 6.276, 7.687], [9.835, 2.269, 11.512], [6.59, 4.36, 9.587], [3.548, 4.322, 8.309], [1.148, 2.253, 14.914], [1.014, 5.761, 5.44], [1.881, 9.026, 10.42], [3.021, 4.106, 14.454], [2.032, 4.522, 5.738], [6.949, 0.948, 12.64], [7.299, 9.948, 9.628], [0.21, 8.219, 5.944], [8.775, 2.167, 9.332], [8.786, 9.761, 6.787], [3.492, 5.568, 9.314], [6.623, 9.384, 8.212], [3.448, 2.837, 8.957], [7.683, 5.137, 8.618], [5.933, 1.04, 11.44], [4.848, 4.446, 7.34], [6.923, 8.059, 5.862], [3.56, 4.6, 5.087], [10.293, 5.941, 9.426], [4.812, 5.179, 11.419], [0.083, 6.417, 7.851], [1.598, 10.156, 9.328], [8.781, 2.547, 7.812], [6.928, 8.81, 10.707], [2.542, 6.665, 11.543], [1.356, 7.798, 11.375], [0.528, 4.911, 14.956], [0.452, 0.403, 5.684], [1.204, 3.651, 12.635], [10.4, 6.648, 6.241], [6.131, 1.59, 6.365], [0.314, 4.508, 10.129], [5.777, 8.143, 12.901], [1.228, 3.154, 5.29], [10.469, 3.838, 11.621], [7.602, 1.926, 6.924], [0.953, 1.858, 6.251], [0.226, 7.128, 10.398], [5.069, 4.354, 5.733], [8.684, 5.895, 9.62], [6.532, 0.826, 9.93], [5.237, 2.559, 11.213], [2.431, 1.623, 6.86], [10.278, 2.245, 7.305], [1.442, 3.767, 14.332], [9.7, 1.227, 10.244], [3.51, 1.493, 8.052], [5.62, 2.829, 5.413], [5.017, 1.381, 7.518], [5.453, 8.711, 11.475], [5.952, 4.069, 11.065], [8.871, 6.285, 5.754], [3.872, 6.3, 10.707], [0.752, 0.899, 9.968], [7.275, 6.494, 6.096], [6.975, 4.112, 12.258], [8.094, 4.504, 13.37], [2.263, 4.556, 7.35], [8.531, 4.134, 7.68], [8.888, 10.286, 10.075], [10.399, 9.663, 6.617], [6.222, 5.468, 5.341], [3.064, 0.186, 8.862], [0.722, 8.199, 12.754], [7.186, 9.444, 6.677], [0.272, 9.636, 19.594], [4.311, 10.672, 23.707], [2.452, 7.925, 18.137], [9.563, 7.795, 19.269], [9.547, 3.026, 21.705], [7.807, 8.232, 23.661], [7.813, 10.675, 23.71], [6.058, 4.273, 23.289], [6.204, 2.698, 19.559], [7.81, 1.615, 22.184], [8.631, 9.542, 18.38], [7.846, 1.5, 20.074], [4.309, 2.979, 23.656], [9.607, 9.414, 16.525], [4.313, 6.859, 22.184], [9.56, 0.495, 21.896], [6.091, 6.482, 17.75], [4.308, 5.422, 23.715], [10.193, 0.806, 17.177], [2.553, 3.019, 21.704], [0.814, 5.419, 23.719], [9.555, 8.273, 21.704], [6.062, 0.496, 21.892], [4.279, 7.738, 15.654], [9.997, 7.611, 17.181], [5.901, 1.882, 17.78], [2.407, 2.476, 19.437], [7.533, 4.288, 19.698], [9.713, 5.753, 18.878], [6.063, 9.524, 23.282], [6.056, 3.023, 21.701], [4.562, 7.807, 17.616], [7.808, 5.424, 23.719], [9.527, 0.794, 19.088], [3.207, 5.753, 17.413], [0.804, 2.977, 23.66], [9.557, 4.274, 23.294], [4.523, 0.406, 18.025], [6.062, 5.744, 21.9], [2.371, 0.446, 18.525], [7.81, 6.862, 22.189], [4.259, 6.664, 19.987], [9.427, 2.888, 18.341], [2.564, 9.521, 23.282], [0.814, 6.856, 22.187], [6.194, 5.833, 19.583], [7.761, 5.912, 14.082], [2.569, 8.268, 21.697], [7.803, 2.981, 23.662], [4.317, 8.23, 23.655], [9.562, 5.747, 21.907], [2.226, 9.132, 19.689], [4.31, 1.61, 22.182], [2.492, 5.976, 19.172], [8.44, 9.463, 14.942], [7.8, 7.052, 20.084], [1.005, 7.186, 20.072], [0.819, 8.227, 23.654], [5.62, 9.476, 17.2], [2.562, 5.741, 21.897], [9.561, 9.526, 23.287], [4.941, 4.225, 19.19], [3.662, 0.619, 16.173], [0.812, 10.668, 23.713], [9.744, 4.054, 19.784], [1.712, 1.012, 16.476], [1.422, 4.303, 19.596], [2.558, 0.493, 21.893], [0.809, 1.609, 22.186], [2.56, 4.273, 23.29], [0.64, 1.776, 20.095], [6.063, 8.272, 21.697], [8.625, 7.907, 12.753], [5.619, 9.991, 14.754], [8.286, 3.367, 14.452], [2.476, 2.745, 17.512], [4.627, 7.709, 10.486], [4.585, 3.931, 16.496], [9.352, 1.199, 13.989], [4.316, 1.69, 19.974], [1.812, 7.216, 15.347], [3.896, 3.087, 12.876], [9.009, 5.011, 16.53], [5.839, 6.594, 14.77], [4.855, 10.266, 11.546], [4.218, 9.326, 19.275], [0.944, 9.766, 15.671]]}, "run_times": ["melt and quench of 2 cells with the learned potential PET-MAD, 64 runs (159 atoms): 2,078 to 5,082 s each on 4 vCPUs (AMD EPYC, Intel Xeon).", "r²SCAN relaxation, 126 runs (159 atoms): 127 to 819 s each on 16 vCPUs (AMD EPYC, Intel Xeon).", "HSE06 single point, 4 runs (159 atoms): 568 to 1,014 s each on 16 vCPUs (AMD EPYC, Intel Xeon)."]}